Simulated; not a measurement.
{"formula": "C12H14N4O5", "space_group": "P-1", "property": "effective masses", "method": {"name": "r²SCAN+rVV10 without spin–orbit coupling or phonons, as the bare bands' conductivity masses, averaged over each edge's carriers at 300 K", "program": "The DFT code and BoltzTraP2 26.3.1"}, "notes": ["A carrier's mass is the harmonic mean over directions.", "The distance to the next band is the least at one k-point, among the states within 0.1 eV of the edge.", "Values are capped at 50 mₑ. A heavier mass is only rough, and the interpolation's noise can make it far too light.", "Coordinates of k are in the reciprocal axes of the conventional cell."], "caution": "The crystal's structure or ground state is in some doubt; see the notes after the results.", "values": {"electron_mass_mₑ": 15, "electron_masses_by_direction_mₑ": {"at 18° from the normal to the ab plane": 5.2, "at 9° from a": "over 50", "at 27° from b": "over 50"}, "electron_density_of_states_mass_mₑ": 16, "effective_density_of_conduction_states_at_300_K_per_cm3": 1.5e+21, "conduction_bottom_at": "zone-boundary point k = (0.5, 0, 0)", "distance_to_the_next_conduction_band_eV": 0.01, "hole_mass_mₑ": 9.9, "hole_masses_by_direction_mₑ": {"at 9° from [01−1]": 4.4, "at 8° from a": 15, "at 23° from the normal to the ac plane": "over 50"}, "hole_density_of_states_mass_mₑ": 9.1, "effective_density_of_valence_states_at_300_K_per_cm3": 6.9e+20, "valence_top_at": "Γ", "distance_to_the_next_valence_band_eV": 0.0}, "structure": {"cell": {"a": 6.549, "b": 6.966, "c": 14.863, "alpha": 96.85, "beta": 98.2, "gamma": 105.76}, "sites": [["C", "2i", 0.1216, 0.0998, 0.1382], ["C", "2i", 0.188, 0.0292, 0.2984], ["C", "2i", 0.1923, 0.1714, 0.2396], ["C", "2i", 0.198, 0.4917, 0.7235], ["C", "2i", 0.1992, 0.5972, 0.6515], ["C", "2i", 0.2618, 0.5948, 0.8158], ["C", "2i", 0.2629, 0.8099, 0.6662], ["C", "2i", 0.2705, 0.9259, 0.5919], ["C", "2i", 0.2889, 0.2836, 0.4216], ["C", "2i", 0.3015, 0.4248, 0.3622], ["C", "2i", 0.325, 0.8076, 0.832], ["C", "2i", 0.3249, 0.9125, 0.7588], ["H", "2i", 0.0903, 0.1884, 0.0147], ["H", "2i", 0.1478, 0.8694, 0.2711], ["H", "2i", 0.1501, 0.3283, 0.7104], ["H", "2i", 0.1477, 0.5162, 0.5814], ["H", "2i", 0.1957, 0.3388, 0.8732], ["H", "2i", 0.2071, 0.3884, 0.1076], ["H", "2i", 0.1973, 0.7427, 0.0897], ["H", "2i", 0.2223, 0.9249, 0.4621], ["H", "2i", 0.2883, 0.5617, 0.9525], ["H", "2i", 0.3229, 0.3263, 0.4959], ["H", "2i", 0.3509, 0.5855, 0.3891], ["H", "2i", 0.3725, 0.8905, 0.902], ["H", "2i", 0.3801, 0.1597, 0.7137], ["H", "2i", 0.4224, 0.7256, 0.1239], ["O", "2i", 0.0398, 0.914, 0.1094], ["O", "2i", 0.2101, 0.8235, 0.5072], ["O", "2i", 0.2931, 0.6614, 0.0775], ["O", "2i", 0.3321, 0.1153, 0.6062], ["O", "2i", 0.3841, 0.1164, 0.7763], ["N", "2i", 0.1474, 0.237, 0.0836], ["N", "2i", 0.2352, 0.086, 0.3894], ["N", "2i", 0.2533, 0.3694, 0.2711], ["N", "2i", 0.2639, 0.4902, 0.8864]], "relaxed_in": "r²SCAN+rVV10", "starting_structure": "a measured one from the Crystallography Open Database"}, "ground_state": {"method": "r²SCAN+rVV10", "program": "dft", "energy_above_hull_meV_per_atom": 176, "magnetic_order": "none"}, "notes_on_the_results": {"notes": ["Electrons, whose edge lies at the zone-boundary point k = (0.5, 0, 0): 5.23 mₑ at 18° from the normal to the ab plane, 120 at 9° from a and 500 at 27° from b, with a harmonic mean of 14.9. Their density-of-states mass, with all bands and valleys, is 15.5 mₑ. At the edge's own wavevector, the next band lies 0.11 eV higher. Among the states within 0.1 eV of the edge, that vertical distance falls to about 0.01 eV.", "Holes, whose edge lies at Γ: 4.39 mₑ at 9° from [01−1], 14.6 at 8° from a and 140 at 23° from the normal to the ac plane, with a harmonic mean of 9.90. Their density-of-states mass, with all bands and valleys, is 9.11 mₑ. At the edge's own wavevector, the next band lies 0.11 eV lower. Among the states within 0.1 eV of the edge, that vertical distance falls to zero.", "The remaining notes are on the crystal's structure and ground state.", "Its volume ends 6% smaller than in the measured structure from which it began. The calculation leaves out thermal and zero-point expansion.", "In our tests on crystals of molecules, so narrow a gap in r²SCAN+rVV10 was typically 25 to 40% narrower than HSE06's, which may itself be too narrow."], "on_the_method": {"known_error": "We have no test on crystals of molecules or on bands as narrow as its electrons' and holes', whose masses depend strongly on the functional, and whose real carriers often hop as small polarons."}}, "run_times": {"this_property": ["r²SCAN+rVV10 single point with band energies, 4 runs (70 atoms, 16 k-points): from 15 s (bands at 50 k-points) to 91 s (bands at 320 k-points) on 16 vCPUs, summing to 3.5 min.", "BoltzTraP2, band interpolation and Boltzmann transport (70 atoms, 4 bands, 289 irreducible k-points): 3 s on 4 vCPUs (AMD EPYC).", "Together these used 57 vCPU-minutes."]}}